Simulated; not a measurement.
{"formula": "BaAu2(SO4)4", "space_group": "C2/m", "property": "lattice thermal conductivity", "of": {"temperature_K": 600}, "method": {"name": "the phonons' Boltzmann equation with three-phonon, four-phonon and isotope scattering, and wave-like tunnelling between branches, on forces from r²SCAN", "program": "The DFT code, and phono3py 4.13, with our own scripts for the force constants, the four-phonon rates and the isotopes' scattering", "known_error": "In our test of r²SCAN near 300 K on 44 crystals that are bonded in three dimensions, it lay typically 13% above single crystals' measured values and 50% above polycrystals', and one in ten was off by a factor of 2. Our first tests had four-phonon rates from the quartic constants alone. With this record's method, on r²SCAN's or r²SCAN+rVV10's forces from the DFT code, 68 crystals' conductivities near 300 K lay a median of 12% above their measured values, and missed them by a factor of 1.3 on average. Most of those have no molecular ion."}, "notes": ["The crystal is taken as perfectly ordered, and any mixing of its elements on one kind of site, as in a solid solution, would usually lower the conductivity, and greatly if their masses differ widely.", "The conductivity is a mean over directions, for the perfect lattice as it is at 0 K, whether or not that survives to this temperature.", "The force constants were fitted to the forces in 70 randomly displaced supercells, with Born charges found by perturbation theory with r²SCAN.", "The strongest bonds set the cubic forces' share, which says little of a loosely held atom.", "The carriers' medians are weighted by the heat that each mode carries, and that of the free path needn't be the product of the other two. These medians follow whichever modes still carry the heat, so more scattering can raise them.", "The carriers' speed along a direction is only its part that way, and the figures that name no direction are of the mean.", "Branches are counted from the lowest at each wavevector.", "The phonons' mesh has 250 wavevectors, and a listed mode's share of the heat is that of all its equivalent wavevectors together. The modes nearest Γ also stand for the longer waves that the mesh misses, so their shares, and those of the lowest frequencies, depend on the mesh. The four-phonon rates are sampled at random, so the lifetime and share of a mode that is scattered mostly that way can be far off.", "Tunnelling between branches is in the conductivity, and is left out of the shares of the heat and of the medians.", "The grains' walls are taken to scatter every phonon. The values by axis within one grain have the bulk crystal's tunnelling.", "An element's sites are numbered in the order in which the structure lists them.", "Wavevectors q are in the reciprocal axes of the conventional cell.", "The values leave out spin–orbit coupling.", "The remaining notes are on the crystal's structure and ground state.", "In our tests on compounds of Rh, Ir, Pd, Pt or Au with oxygen or a halogen, the gap in r²SCAN was typically 30 to 50% narrower than HSE06's, which may itself be too wide."], "values": {"conductivity_W_per_m_K": 1.1, "conductivity_by_axis_W_per_m_K": {"a": 0.47, "b": 2.0, "c": 0.7}, "principal_conductivities_W_per_m_K": [0.43, 0.89, 2.0], "isotopically_pure_conductivity_W_per_m_K": 1.1, "conductivity_in_100_nm_grains_W_per_m_K": 1.0, "conductivity_by_axis_within_one_100_nm_grain_W_per_m_K": {"a": 0.43, "b": 1.9, "c": 0.66}, "frequency_below_which_heat_is_carried_in_100_nm_grains_cm-1": {"50%": 59, "90%": 685}, "percent_of_heat_by_the_lowest_three_branches_in_100_nm_grains": 47, "lattice_thermal_diffusivity_mm2_per_s": 0.51, "isochoric_heat_capacity_MJ_per_m3_K": 2.15, "heat_carriers": {"median_free_path_nm": 3.8, "median_speed_km_per_s": 1.8, "median_lifetime_ps": 2.4, "percent_of_heat_capacity_that_carries_half_the_heat": 2.8}, "heat_carriers_along_the_best_direction": {"median_speed_km_per_s": 1.7, "median_lifetime_ps": 1.7, "percent_of_heat_capacity_that_carries_half_the_heat": 3.0}, "heat_carriers_along_the_worst_direction": {"median_speed_km_per_s": 0.93, "median_lifetime_ps": 3.0, "percent_of_heat_capacity_that_carries_half_the_heat": 1.0}, "frequency_below_which_heat_is_carried_cm-1": {"50%": 48, "90%": 678}, "percent_of_heat_by_frequency_cm-1": {"0 to 100": 66, "100 to 200": 6, "200 to 300": 8, "300 to 400": 3, "400 to 500": 2, "500 to 600": 4, "600 to 700": 2, "700 to 800": 0, "800 to 900": 1, "900 to 1000": 3, "over 1000": 5}, "percent_of_heat_by_branch": {"1": 12, "2": 15, "3": 24, "4": 4, "5": 4, "6": 2, "7 to 69": 38}, "modes_that_carry_the_most_heat": [{"branch": 3, "at": "q = (0, 1/5, 0)", "equivalent_wavevectors": 2, "frequency_cm-1": 34, "speed_km_per_s": 4.4, "lifetime_ps": 8.6, "percent_of_heat": 3.3}, {"branch": 3, "at": "q = (1/5, 1/5, −1/5)", "equivalent_wavevectors": 4, "frequency_cm-1": 36, "speed_km_per_s": 4.2, "lifetime_ps": 5.4, "percent_of_heat": 3.1}, {"branch": 3, "at": "q = (1/5, 0, 0)", "equivalent_wavevectors": 2, "frequency_cm-1": 25, "speed_km_per_s": 3.5, "lifetime_ps": 9.9, "percent_of_heat": 2.2}, {"branch": 3, "at": "q = (0, 0, 1/5)", "equivalent_wavevectors": 2, "frequency_cm-1": 26, "speed_km_per_s": 3.3, "lifetime_ps": 9.0, "percent_of_heat": 1.9}, {"branch": 3, "at": "q = (1/5, 1/5, 0)", "equivalent_wavevectors": 4, "frequency_cm-1": 39, "speed_km_per_s": 3.5, "lifetime_ps": 4.7, "percent_of_heat": 1.8}, {"branch": 2, "at": "q = (0, 1/5, 1/5)", "equivalent_wavevectors": 4, "frequency_cm-1": 23, "speed_km_per_s": 2.0, "lifetime_ps": 12, "percent_of_heat": 1.7}, {"branch": 2, "at": "q = (1/5, 1/5, 0)", "equivalent_wavevectors": 4, "frequency_cm-1": 23, "speed_km_per_s": 2.2, "lifetime_ps": 8.9, "percent_of_heat": 1.4}, {"branch": 3, "at": "q = (2/5, 1/5, −1/5)", "equivalent_wavevectors": 4, "frequency_cm-1": 41, "speed_km_per_s": 3.3, "lifetime_ps": 4.2, "percent_of_heat": 1.2}], "heat_capacity_weighted_anharmonic_linewidth_percent_of_frequency": 3.7, "cubic_forces_at_classical_thermal_displacements_percent_of_harmonic": 18, "four_phonon_percent_of_heat_carrying_phonons_scattering": 18, "tunnelling_percent_of_conductivity": 24}, "structure": {"cell": {"a": 9.74, "b": 9.14, "c": 9.209, "beta": 112.21}, "sites": [["Ba", "2a", 0, 0, 0], ["Au", "2c", 0, 0, 0.5], ["Au", "2d", 0, 0.5, 0.5], ["S", "8j", 0.1579, 0.2494, 0.7262], ["O", "8j", 0.0208, 0.3483, 0.6634], ["O", "8j", 0.1369, 0.1637, 0.8474], ["O", "8j", 0.1583, 0.1515, 0.5909], ["O", "8j", 0.2077, 0.1662, 0.23]], "relaxed_in": "r²SCAN", "starting_structure": "a calculated one from the Materials Project"}, "ground_state": {"method": "r²SCAN", "program": "dft", "energy_above_hull_meV_per_atom": 0, "magnetic_order": "none"}, "notes_on_the_results": {"notes": ["The isotopes' scattering is by Tamura's formula, with each atom's density of modes from our own sum over 14,492 wavevectors, in place of phono3py's widths.", "The four-phonon rates are our own sum of the golden rule. Beside the quartic constants, their amplitude has the cubic ones in second order, which cancel much of the quartic term where stiff bonds swing.", "Resonances, which the three-phonon rates already count, are subtracted from the four-phonon ones, and a rate that then falls below zero is set to zero.", "The direction of the lowest principal value lies 18° from a.", "The conductivity would be 19% higher without four-phonon scattering, and unchanged in the relaxation-time approximation.", "Our own correction for the longest sound waves, which phono3py's mesh samples poorly, gives 8% of the conductivity.", "Tunnelling isn't calculated again for the mean values without four-phonon scattering, with one isotope of each element and in grains, but is held at 0.27 W/(m K).", "By the fitted force constants, the lowest optical mode at Γ is 67 cm⁻¹, with 35% of its kinetic energy on O (16% on O2 and 12% on O4), 35% on Au (22% on Au2 and 12% on Au1) and 27% on Ba; and the lowest mode of the waves that double the cell, at q = (0, 0, 1/2), is 26 cm⁻¹, moving the atoms mostly along a, with 47% of its kinetic energy on O (19% on O2 and 18% on O4), 33% on Ba and 20% on S. Under 40 cm⁻¹ the fit can be off by tens of cm⁻¹, and can hide a weak instability.", "A separate calculation of its harmonic spectrum, by frozen waves, found no imaginary mode at its own wavevectors."]}, "run_times": {"this_property": ["Drawing of randomly displaced supercells: 3 s on 4 vCPUs (AMD EPYC).", "r²SCAN single point, 70 runs: from 9 s (92 atoms, 2 k-points) to 31 s (115 atoms, 6 k-points) on 16 vCPUs (AMD EPYC), summing to 20 min.", "r²SCAN single point, 4 runs (115 atoms, 1 k-point): 18 to 23 s each on 4 vCPUs (AMD EPYC), summing to 80 s.", "r²SCAN DFPT permittivity and Born charges with their ground state (23 atoms, 45 k-points, further k-points of its own for the field's response): 30 s on 16 vCPUs (AMD EPYC).", "phono3py and our own script, phonon Boltzmann transport with three-phonon scattering and randomly sampled four-phonon processes, after a fit of force constants to given forces (23 atoms, 250 three-phonon q-points): 14 min on 16 vCPUs (AMD EPYC).", "Together these used 9.3 vCPU-hours."]}}